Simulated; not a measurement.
{"formula": "Li3Gd(BO3)2", "space_group": "P2_1/c", "property": "altermagnetism and spin splitting", "method": {"name": "r²SCAN", "program": "dft", "known_error": "Its classing of a given order agreed with a second analysis for all 137 antiferromagnets in our tests, so it is as sure as the calculated order and structure."}, "notes": ["These values belong to the calculated collinear order, which may well not be the real one, and another order would have others.", "In the calculated order, spins are opposed in all of the Gd–Gd pairs at 3.86 Å and in none at 4.93 Å. The real crystal's pattern can be another.", "The remaining notes are on the crystal's structure and ground state.", "The gap in r²SCAN is typically 20 to 30% too narrow, by our tests.", "r²SCAN can choose the wrong magnetic order, or give one to a crystal that really has none."], "caution": "Some of these results are doubtful; see the notes after them.", "structure": {"cell": {"a": 8.732, "b": 6.393, "c": 10.071, "beta": 117.01}, "sites": [["Li", "4e", 0.1054, 0.2437, 0.478], ["Li", "4e", 0.2041, 0.5613, 0.1662], ["Li", "4e", 0.3366, 0.7209, 0.5419], ["Gd", "4e", 0.3175, 0.0265, 0.2995], ["B", "4e", 0.0409, 0.6632, 0.8235], ["B", "4e", 0.4482, 0.1702, 0.1066], ["O", "4e", 0.0888, 0.7108, 0.7132], ["O", "4e", 0.1176, 0.2097, 0.6871], ["O", "4e", 0.1643, 0.5598, 0.9484], ["O", "4e", 0.2968, 0.0636, 0.0595], ["O", "4e", 0.4401, 0.6788, 0.2424], ["O", "4e", 0.4905, 0.2163, 0.5125]], "relaxed_in": "r²SCAN", "starting_structure": "a measured one from the Crystallography Open Database"}, "values": {"is_altermagnet": false, "largest_spin_moment_within_a_sphere_μB": 6.87, "best_other_order_less_best_altermagnet_meV_per_magnetic_atom": -0.2}, "ground_state": {"method": "r²SCAN", "program": "dft", "energy_above_hull_meV_per_atom": 0, "magnetic_order": "antiferromagnetic", "kind_of_order_is_decided_in_this_method": false}, "notes_on_the_results": {"notes": ["It isn't an altermagnet, since an inversion takes one spin's atoms to the other's, which makes the two spins' bands the same at every k-point. Of the orders that were searched, the best altermagnet lies within 0.5 meV per Gd of it, which is too close to rank. That compares the best order of each sort on the structure and k-points of the search's rougher runs, and so leaves out what each gains by relaxing.", "The remaining notes are on the crystal's structure and ground state.", "The magnetic order is undecided, since the lowest states are too close to rank with confidence."]}}